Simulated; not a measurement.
{"series": "Cl adatoms on faces of Ni", "what_changes": "the face", "about": "These values are gathered from the members' own records, and the series may have further members that aren't given here. A pair of members is compared in the methods that have both. The methods disagree on it if two put it in opposite orders, each by more than any stated margin, and it's otherwise too close to tell if one is within that margin. Signs are counted likewise. A percentage is null where the mean size is within the margin. Agreement between methods doesn't show that they're right.", "quantities": [{"quantity": "barrier for hopping, in the easiest direction, in eV", "methods_and_checks": ["Plane-wave PAW in the DFT code. Sites and paths were searched on a learned potential that was corrected to each member's first method, and were converged in every semilocal one, while any hybrid's values are single points. A barrier for hopping is the highest saddle on the lowest route that was found from the adatom's lowest site to a copy of it, less that site's energy. On flat faces, mostly of metals, r²SCAN+rVV10's barriers have a median error of 26% against 87 measurements, which misses our mark of 20%."], "members": [{"member": "Ni(100)", "RPBE": 0.122, "r²SCAN+rVV10": 0.297}, {"member": "Ni(111)", "RPBE": 0.129, "r²SCAN+rVV10": 0.183}], "agreement": {"margin": 0.02, "r²SCAN+rVV10 against RPBE": {"on_each_member's_sign": {"agree": 2, "disagree": 0}, "on_each_pair's_order": {"agree": 0, "disagree": 0, "too_close_to_tell": 1}, "mean_difference": 0.114, "mean_absolute_difference_as_percent_of_the_mean_size": 91.2, "mean_absolute_difference_in_changes_between_members_as_percent_of_their_mean_size": null}}}, {"quantity": "adsorption energy, in eV", "methods_and_checks": ["Plane-wave PAW in the DFT code. Sites and paths were searched on a learned potential that was corrected to each member's first method, and were converged in every semilocal one, while any hybrid's values are single points. An adsorption energy is from the clean slab and the free atom, and is negative where the atom binds. Against 26 measured adsorption energies of metal atoms, nearly all on metals, r²SCAN+rVV10's median error is 26% (0.53 eV; always guessing the measured median gives 15%), and it binds too strongly in 21. That misses our mark of 10%."], "members": [{"member": "Ni(100)", "RPBE": -3.349, "r²SCAN+rVV10": -4.265}, {"member": "Ni(111)", "RPBE": -3.165, "r²SCAN+rVV10": -3.964}], "agreement": {"margin": 0.02, "r²SCAN+rVV10 against RPBE": {"on_each_member's_sign": {"agree": 2, "disagree": 0}, "on_each_pair's_order": {"agree": 1, "disagree": 0}, "mean_difference": -0.857, "mean_absolute_difference_as_percent_of_the_mean_size": 26.3, "mean_absolute_difference_in_changes_between_members_as_percent_of_their_mean_size": 63.6}}}]}